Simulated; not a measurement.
{"property": "binding of a point defect to a dislocation", "host": "GaP", "host_structure": "zinc-blende", "dislocation": "30° Shockley partial", "burgers_vector": "1/6⟨112⟩, 2.23 Å long", "line": "⟨110⟩", "glide_plane": "{111}", "core": "Ga core", "form": "glide set, with its core atoms paired along the line", "defect": "Te in place of P", "series": ["Substitutes for P, and its vacancy, at the 30° Shockley partial (Ga core) in GaP, by defect", "Te in place of P at the dislocations of GaP, by dislocation"], "definition": "The defect's energy in the perfect crystal less that at its best place found at the core, each over the same cell without it, so that a positive value means attraction. The defect is defined by the atoms added and removed, and may take any shape. The main value has the Fermi level at the middle of each method's own gap, and on each side the charge that HSE06 makes stable there, among those found. The cores' own bands keep their filling.", "cell": "A periodic cell of 576 atoms, 15.4 Å long along the line, has two straight dislocations of opposite sign, joined by a ribbon of intrinsic stacking fault. Each lies 19 Å from the nearest other, and the cell was strained to cancel its mean stress, except along the line. The two cores are chemically unlike, and can carry opposite charges, which shifts each one's electrostatic potential. One dislocation takes the defect.", "method": "Plane-wave PAW DFT in our DFT code, at 0 K, with no vibrations or spin–orbit coupling. Every run has a cutoff of 330 eV (the middle of its fade, and below the program's default for many elements) and Gaussian smearing of 0.01 eV. r²SCAN relaxed the structures, at its own lattice. The values in HSE06 and a dielectric-dependent r²SCAN hybrid (10.7% exact exchange, which is 1/ε∞ in r²SCAN) are single points on those. Each supercell's energy follows our DFT code's search for lower electronic states, magnetic ones included. The reference is a perfect supercell of 576 atoms with the same length along the line. Forces are under 0.02 eV/Å, at the k-point (¼, ¼, ¼). Charged cells have Kumagai and Oba's correction, with r²SCAN's static permittivity (a mean of 11.4), and the two cells are aligned by the potential at the atoms farthest from the cores. A charge counts only where our own test finds its carriers bound to the defect, and not spread through the cell or along a core. A carrier that only a hybrid's own relaxation would trap is missed.", "search": "At the core the learned potential PET-MAD made 68 relaxations, from unlike sites and from random leaps. At each charge of the main search another learned potential relaxed 48 starts. DFT relaxed 21 structures: the lowest of those and some sites picked for their strain or bonding, and at other charges its own lowest and some with a bond opened. The perfect crystal was searched likewise, with 5 in DFT.", "known_errors": "This kind of calculation missed its small check against measurements. In Si, r²SCAN binds neutral O 44% and neutral B 90% more strongly than measured, and neutral Au 53% more weakly, though measurements average over sites. A weaker check of sites, mostly against images of nitride alloys, passed with 9 of 10: in eight cases in GaN, AlN and diamond (four from one experiment) r²SCAN puts the solute on the observed side of the core, as its size alone would, and in GaN it picks the dislocation that gathers more Al, but not the one that gathers more Mg. Binding energies in other hosts, and the charge levels, are unchecked. In 15 repeats, a cell with 1.8 times the atoms changed r²SCAN's binding by 0.025 eV (3%) on average, and by up to 0.08 eV (20%) for a charged dopant in GaAs. In 5, a longer line changed it by 0.016 eV (1%) on average. In 29 random cases, two searches from different seeds, one twice as wide and neither with exchanges of atoms, gave main values within 0.05 eV in 25. For a vacancy and an interstitial in SiC they differed by 0.6 and 0.7 eV (19 and 66%). In 6 cases the energy at some charge differed by over 0.1 eV, so the other charges and the levels are less sure. On 67 bindings in 14 semiconductors, r²SCAN in VASP differed by 0.024 eV (2%) on average, and at most by 0.18 eV (43%), for Cu in InP. That leaves out five in which VASP ended in another spin state, and those in which it gave no value. In 58 tests of r²SCAN, PBEsol and RPBE on small cells, these settings gave forces within 0.5% of those at 600 eV with the default cores.", "doubts": ["A charged defect's binding here includes the electrostatic potential of a charged line, which depends on the distance to the other core, and in a real crystal on its screening."], "charge": {"at_the_core": 1, "in_the_perfect_crystal": 1}, "binding_energy_eV": {"r²SCAN": 0.53, "HSE06": 0.52, "dielectric-dependent r²SCAN hybrid": 0.54}, "agreement": "All find attraction. They span 0.02 eV, or 4% of their mean size.", "by_charge": {"+3": {"r²SCAN at the core": "4 Ga at 2.66–2.72 Å, 0.0 μB, but not stable while the clean core is neutral, so the core itself may hold these carriers", "r²SCAN in the perfect crystal": "not calculated"}, "+2": {"r²SCAN at the core": "4 Ga at 2.65–2.71 Å, 1.0 μB, but not stable while the clean core is neutral, so the core itself may hold these carriers", "r²SCAN in the perfect crystal": "not calculated"}, "+1": {"r²SCAN at the core": "4 Ga at 2.65–2.70 Å, 0.0 μB", "r²SCAN in the perfect crystal": "4 Ga at 2.64–2.65 Å, 0.0 μB", "binding_eV": {"r²SCAN": 0.53, "HSE06": 0.52}}, "0": {"r²SCAN at the core": "changes the other dislocation's bonds, probably by passing carriers to it", "r²SCAN in the perfect crystal": "leaves electrons in a band"}, "−1": {"r²SCAN at the core": "changes the other dislocation's bonds, probably by passing carriers to it", "r²SCAN in the perfect crystal": "3 Ga at 2.61 Å, 0.0 μB, and metastable, as freeing carriers to a band gains 0.31 eV"}}, "charge_levels": {"about": "Transitions between the charges that count, in eV above the perfect crystal's valence edge, so with no shallow, hydrogen-like ones. HSE06 has only the charges that r²SCAN makes stable, or nearly so, in or near its gap, at the core or in the crystal. The core's are given only within the window in which the clean core stays neutral, as judged by the clean array's bands and by opening a bond to trap two carriers.", "r²SCAN": {"crystal's_gap": 1.85, "in_the_perfect_crystal": "none found", "window": [0.42, 1.47], "at_the_core": "none found", "binding_eV_with_the_Fermi_level_at_the_window's_ends": [0.53, 0.53]}, "HSE06": {"crystal's_gap": 2.23, "in_the_perfect_crystal": "none found", "window": [0.71, 1.96], "at_the_core": "none found", "binding_eV_with_the_Fermi_level_at_the_window's_ends": [0.52, 0.52]}}, "by_place": {"about": "r²SCAN's binding at each unlike place that it relaxed, with the charge +1 there and in the perfect crystal.", "columns": ["x from the core's middle (Å)", "y", "the clean site's volume (% over the crystal's)", "nearest atoms", "binding (eV)"], "rows": [[1.9, -0.2, 8.5, "4 Ga at 2.65–2.70 Å", 0.53], [-1.8, -0.2, 7.9, "4 Ga at 2.64–2.70 Å", 0.5], [-0.4, -3.3, 4.5, "4 Ga at 2.61–2.77 Å", 0.46], [-0.4, -3.3, 5.6, "4 Ga at 2.61–2.77 Å", 0.46], [2.2, -0.3, 0.2, "4 Ga at 2.60–2.67 Å", 0.26], [8.5, -9.8, 0.0, "4 Ga at 2.64–2.65 Å", 0.0, "between the dislocations"], [-1.0, 6.2, -2.5, "4 Ga at 2.61–2.63 Å", -0.03]]}, "structures_in_r²SCAN": {"about": "Of the main states. Atoms are given in Å from the guest, with z along the line, and at the core y normal to {111}. The crystal's nearest neighbours are 2.36 Å apart. A Löwdin charge depends on its basis, and suits only a comparison of the two places.", "clean_core": {"period_ang": 7.71, "in_7.71_ang_of_line": {"rings_of_3_4_5_or_7_atoms": {"5": 3}, "atoms_without_their_four_usual_neighbours": {"Ga bonded to 1 Ga and 3 P": 2}}, "shortest_and_longest_bonds_ang": {"Ga–P": [2.32, 2.46], "Ga–Ga": [2.48, 2.48]}, "least_and_greatest_bond_angle_deg": [88, 128]}, "at_the_core": {"ang_from_the_core's_middle": 1.9, "side": "level with its middle", "clean_site's_Voronoi_volume_percent_over_the_crystal's": 8.5, "clean_site's_neighbours": {"Ga": 4}, "electron's_potential_energy_at_the_clean_site_over_the_far_atoms'_eV": 0.24, "nearest_atoms": "4 Ga at 2.65–2.70 Å", "ang_off_its_site": 0.09, "host_atoms_that_moved_over_0.3_bonds": 0, "Lowdin_charge_e": 0.27, "moment_added_to_the_cell_muB": 0.0, "charge_correction_eV": 0.07, "atoms": ["Te 0.00 0.00 0.00", "Ga 1.42 0.86 -2.07", "Ga -0.15 -2.64 -0.39", "Ga -2.08 1.12 1.26", "Ga 1.42 0.82 2.15", "P 1.03 -3.23 1.58", "P -1.88 3.29 0.47", "P 0.25 -0.06 -3.86", "P 1.45 3.18 -1.70", "P 0.22 -0.05 3.94", "Ga 0.35 3.96 0.29", "P 3.54 -0.06 1.87", "P 3.54 -0.06 -1.97", "P -2.44 -3.15 -0.77", "P -3.99 -0.05 0.75", "P 1.04 -3.24 -2.31", "P 1.45 3.17 2.20", "Ga -0.09 -2.39 3.50", "Ga -1.83 1.01 3.69"]}, "in_the_perfect_crystal": {"nearest_atoms": "4 Ga at 2.64–2.65 Å", "ang_off_its_site": 0.0, "host_atoms_that_moved_over_0.3_bonds": 0, "Lowdin_charge_e": 0.32, "moment_added_to_the_cell_muB": 0.0, "charge_correction_eV": 0.07, "atoms": ["Te 0.00 0.00 0.00", "Ga -1.25 0.88 2.15", "Ga -1.25 0.88 -2.15", "Ga 2.49 0.88 0.00", "Ga 0.00 -2.65 0.00", "P 0.01 -0.01 3.90", "P 0.01 -0.01 -3.90", "P 3.39 -0.01 1.96", "P 3.39 0.00 -1.96", "P 1.13 -3.19 1.96", "P 1.13 -3.19 -1.96", "P 2.25 3.20 0.00", "P -2.27 -3.19 0.00", "P -3.39 0.00 -1.95", "P -3.40 0.00 1.95", "P -1.13 3.20 1.95", "P -1.13 3.20 -1.95"]}}, "run_times": ["r²SCAN relaxation of the host alone in the dipole's cell, with a search for lower electronic states, in our DFT code (576 atoms): 46 s on one H200.", "a search of a defect's sites and shapes, with the learned potential PET-MAD, 2 runs (576 atoms): 137 to 161 s each on 16 vCPUs (Intel Xeon).", "r²SCAN relaxation of the defect in the dipole's cell, with a search for lower electronic states, in our DFT code, 21 runs (576 atoms): 46 to 125 s each on one H100.", "relaxations with a learned potential, and not DFT, 9 runs (576 atoms): 5 to 10 s each on one shared H100.", "r²SCAN relaxation of the host after the guest has left, in the dipole's cell, with a search for lower electronic states, in our DFT code (576 atoms): 57 s on one H100.", "HSE06 single point of the defect in the dipole's cell, with a search for lower electronic states, in our DFT code, 2 runs (576 atoms): 101 to 106 s each on one H100.", "HSE06 single point of the host alone in the dipole's cell, with a search for lower electronic states, in our DFT code (576 atoms): 86 s on one H100.", "r²SCAN relaxation of carriers that the clean core traps, in the dipole's cell, with a search for lower electronic states, in our DFT code, 2 runs (576 atoms): 43 to 76 s each on one H100.", "HSE06 single point of carriers that the clean core traps, in the dipole's cell, with a search for lower electronic states, in our DFT code (576 atoms): 87 s on one H100.", "dielectric-dependent r²SCAN hybrid single point of the defect in the dipole's cell, with a search for lower electronic states, in our DFT code (576 atoms): 135 s on one H100.", "dielectric-dependent r²SCAN hybrid single point of the host alone in the dipole's cell, with a search for lower electronic states, in our DFT code (576 atoms): 116 s on one H200.", "r²SCAN relaxation of the host alone in the perfect supercell, with a search for lower electronic states, in our DFT code (576 atoms): 35 s on one H200.", "r²SCAN relaxation of the defect in the perfect supercell, with a search for lower electronic states, in our DFT code, 5 runs (576 atoms): 46 to 121 s each on one H100.", "HSE06 single point of the defect in the perfect supercell, with a search for lower electronic states, in our DFT code, 2 runs (576 atoms): 105 to 114 s each on one H100.", "HSE06 single point of the host alone in the perfect supercell, with a search for lower electronic states, in our DFT code (576 atoms): 79 s on one H200.", "dielectric-dependent r²SCAN hybrid single point of the defect in the perfect supercell, with a search for lower electronic states, in our DFT code (576 atoms): 134 s on one H100.", "dielectric-dependent r²SCAN hybrid single point of the host alone in the perfect supercell, with a search for lower electronic states, in our DFT code (576 atoms): 112 s on one H200."]}